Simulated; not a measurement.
{"formula": "Rb2VSe5", "space_group": "C2", "property": "effective masses", "method": {"name": "r²SCAN+rVV10 without spin–orbit coupling or phonons, as the bare bands' conductivity masses, averaged over each edge's carriers at 300 K", "program": "The DFT code and BoltzTraP2 26.3.1", "known_error": "We have no test on magnets or on bands as narrow as its holes', whose masses depend strongly on the functional, and whose real carriers often hop as small polarons."}, "notes": ["A carrier's mass is the harmonic mean over directions.", "The distance to the next band is the least at one k-point, among the states within 0.1 eV of the edge.", "The moments are held in their order, which a real crystal may have lost at 300 K. Another order, even of nearly the same energy, can halve or double a heavy mass.", "Values are capped at 50 mₑ. A heavier mass is only rough, and the interpolation's noise can make it far too light.", "The remaining notes are on the crystal's structure and ground state.", "Without a U, the gap in r²SCAN+rVV10 of a compound with moments on an open d shell can be several times too narrow.", "r²SCAN+rVV10 can choose the wrong magnetic order, or give one to a crystal that really has none."], "caution": "Some of these results are doubtful; see the notes after them.", "structure": {"cell": {"a": 15.102, "b": 6.851, "c": 5.193, "beta": 107.16}, "sites": [["Rb", "4c", 0.1551, 0, 0.6459], ["V", "2a", 0, 0.3849, 0], ["Se", "2a", 0, 0.0559, 0], ["Se", "4c", 0.1155, 0.5497, 0.3653], ["Se", "4c", 0.1328, 0.471, 0.8332]], "relaxed_in": "r²SCAN+rVV10", "starting_structure": "a calculated one from the Alexandria database"}, "values": {"electron_mass_mₑ": 0.39, "electron_masses_by_direction_mₑ": {"along c": 0.13, "along b": 14, "normal to the bc plane": "over 50"}, "electron_density_of_states_mass_mₑ": 3.3, "effective_density_of_conduction_states_at_300_K_per_cm3": 1.5e+20, "distance_to_the_next_conduction_band_of_its_spin_eV": 0.09, "hole_mass_mₑ": 3.4, "hole_masses_by_direction_mₑ": {"along b": 2.1, "along c": 2.6, "normal to the bc plane": "over 50"}, "hole_density_of_states_mass_mₑ": 6.1, "effective_density_of_valence_states_at_300_K_per_cm3": 3.8e+20, "distance_to_the_next_valence_band_of_its_spin_eV": 0.0}, "ground_state": {"method": "r²SCAN+rVV10", "program": "dft", "energy_above_hull_meV_per_atom": 56, "magnetic_order": "antiferromagnetic"}, "notes_on_the_results": {"notes": ["Electrons: 0.13 mₑ along c, 14.5 along b and 200 normal to the bc plane, with a harmonic mean of 0.39. Their density-of-states mass, with all bands and valleys, is 3.33 mₑ. At the edge's own wavevector, the next band of its spin lies 0.17 eV higher. Among the states within 0.1 eV of the edge, that vertical distance falls to about 0.09 eV.", "Holes: 2.09 mₑ along b, 2.60 along c and 81 normal to the bc plane, with a harmonic mean of 3.43. Their density-of-states mass, with all bands and valleys, is 6.12 mₑ. At the edge's own wavevector, the next band of its spin lies 0.10 eV lower. Among the states within 0.1 eV of the edge, that vertical distance falls to zero.", "The gap of these bands, 0.83 eV, is well under HSE06's, 1.38, but HSE06 can overstate the gaps of such compounds, so either may be the nearer.", "The magnetic cell is twice as large as the crystal's primitive cell. That folds the bands, so the next band can be the same one, brought from another wavevector."]}, "run_times": {"this_property": ["r²SCAN+rVV10 single point with band energies, 7 runs (16 atoms, 72 k-points, spin-polarised): from 12 s (bands at 2 k-points) to 5.9 min (bands at 320 k-points) on 16 vCPUs, summing to 15 min.", "BoltzTraP2, band interpolation and Boltzmann transport (16 atoms, 10 bands, 766 irreducible k-points): 23 s on 4 vCPUs (Intel Xeon).", "Together these used 4.1 vCPU-hours."]}}